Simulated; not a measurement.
{"formula": "Sc4AuSbO", "space_group": "Cmcm", "property": "optical response and colour of a metal", "method": {"name": "r²SCAN", "program": "dft", "known_error": "In our tests on 21 metals, its reflectance near 633 nm missed the measured one by 4 percentage points in the median, but by 19 to 28 in copper, TiN and AuAl₂, and in an earlier test by 38 in VN."}, "notes": ["The spectrum is that of independent particles, without local fields or spin–orbit coupling. The free electrons' damping isn't calculated, but taken as 0.1 eV. The transitions between bands are smeared by 0.1 eV, and their lifetimes, which would smooth peaks and dips, are left out.", "A reflectance is a flat surface's at normal incidence, and the colour is that of its mirror reflection in daylight. They and ε are means over polarisations. The film is free-standing and has that mean ε, and the sunlight is AM1.5G. The sphere is far smaller than the wavelength, and a value for a range is a mean over photon energy. The dip is the lowest clear local minimum from 390 to 750 nm, and its place is only rough.", "The lowest plasmon is taken as the first energy at which ε₁ rises through zero with an ε₂ under 2, or under 5 if that zero is sharp. The strongest peak of energy loss can lie far higher. Over 8 eV ε₁ often grazes zero, so the plasmon can be many eV wide, and another zero could have counted. Its energy hasn't been tested against measurement."], "values": {"unscreened_plasma_energy_of_free_electrons_eV": 1.62, "least_unscreened_plasma_energy_over_polarisations_eV": 1.13, "polarisation_of_plasmon_and_onset": "along a", "lowest_plasmon_eV": 9.4, "interband_onset_eV": null, "reflectance_percent": {"450 nm": 34, "550 nm": 41, "633 nm": 51, "650 nm": 52}, "permittivity_at_633_nm": {"ε1": -2.7, "ε2": 13}, "dip_in_reflectance": {"wavelength_nm": 460, "reflectance_percent": 33}, "interband_ε2": {"0.5 eV": 32, "0.75 eV": 46, "1 eV": 36, "1.25 eV": 28, "1.5 eV": 22, "2 eV": 12, "3 eV": 9.3, "5 eV": 6.2}, "plasmonic_quality_−ε1/ε2_at_633_nm": 0.21, "colour_CIELAB": {"L*": 71, "a*": 5, "b*": 10, "C*": 11}, "sunlight_absorbed_by_an_opaque_piece_percent": 49, "daylight_through_a_10_nm_film_percent": 41, "width_of_hyperbolic_range_eV": 0.0, "absorption_of_a_small_sphere_in_water_um2_per_um3": {"400 to 700 nm": 21, "700 to 1350 nm": 6.2}, "mean_interband_ε2_from_800_to_2500_nm": 34}, "structure": {"cell": {"a": 6.018, "b": 14.889, "c": 6.032}, "sites": [["Sc", "4c", 0, 0.0645, 0.25], ["Sc", "4c", 0, 0.4105, 0.25], ["Sc", "8d", 0.25, 0.25, 0], ["Au", "4c", 0, 0.8811, 0.25], ["Sb", "4c", 0, 0.6065, 0.25], ["O", "4c", 0, 0.2564, 0.25]], "relaxed_in": "r²SCAN", "starting_structure": "a calculated one from the Alexandria database"}, "ground_state": {"method": "r²SCAN", "program": "dft", "energy_above_hull_meV_per_atom": 71, "magnetic_order": "none"}, "notes_on_the_results": {"notes": ["The free electrons' plasma energy is 1.62 eV (1.9 along a, 1.1 along b and 1.8 along c). The plasmon is given for light polarised along a, where the crystal conducts best. That polarisation's ε₁ first rises through zero at 0.26 eV, but with an ε₂ of 49 that is too damped to count as a plasmon. The lowest zero that is sharp, or has little loss, is the plasmon at 9.40 eV.", "Up to 8 eV, the mean ε₂ of the transitions between bands has a local peak of 46 at 0.8 eV. For light polarised along a, the ε₂ of the transitions between bands is already over 1 at 0.3 eV, the lowest energy that is looked at, so no onset is given. A clear window, in which it stays under 1 just above the plasmon, is looked for only where the plasmon lies under 5 eV.", "At 633 nm, depending on the polarisation, it reflects 52% along a, 52% along b and 50% along c, a contrast of 3 points by the unrounded values.", "Between 0.5 and 5 eV, a small sphere of it in water absorbs with its most prominent peak at 2.52 eV, where its cross-section for each volume is 25 μm² per μm³ and ε is 0.60 + 6.7i for the polarisation that absorbs most. By 5 eV that cross-section has risen further, to 59. The sphere's plasmon needs ε₁ near −3.5 and a small ε₂.", "From 4.41 eV to 6.37 eV, ε₁ is negative for one polarisation and positive for another, and that is the widest of several such stretches. But to count as hyperbolic it has to be larger in size than ε₂ in both, and no such range is 0.05 eV wide. Within that stretch it comes nearest at 5.36 eV, where ε is −0.95 + 6.5i along a, 2.1 + 7.7i along b and 0.68 + 6.8i along c."]}, "run_times": {"this_property": ["r²SCAN single point with independent-particle optics (14 atoms, 200 k-points, 100-point k-mesh for the optics, 204 bands, k·p interpolation between the k-points): 2.1 min on 4 vCPUs (AMD EPYC)."]}}